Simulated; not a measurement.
{"formula": "Cs2BiCu3F12", "space_group": "R-3m", "property": "magnetic ground state among collinear orders", "method": {"name": "r²SCAN+U (U = 3 eV on Cu)", "program": "dft", "known_error": "It can choose the wrong order, or give one to a crystal that really has none, and on three antiferromagnets of divalent Cu in our tests, r²SCAN with a U made the strongest coupling 1.3 to 1.9 times the measured one. Its competing phases and elements may have used any of our builds. Put on one zero, their energies agreed within 0.13 meV per atom in nine of ten, but about one magnetic run in fifty ended in another state."}, "notes": ["The moments are spins alone, and a site's is that within a sphere whose radius is about 0.4 of its atom's shortest bond.", "A label such as F1 counts that element's sites, in the structure's order.", "The values with spin–orbit coupling rest on a further run, with no atom moved and the spins started along c. All the others leave it out.", "In our tests on five chlorides and bromides, the gap in r²SCAN with a U was up to 1.5 eV too narrow. We have tested no fluoride, whose gap may be several eV too narrow.", "Where Cu is beyond divalent, the gap and the moments can be false: r²SCAN with a U gave both to LaCuO₃, whose films are paramagnetic metals (Wang et al., arXiv:2504.07369, 2025)."], "caution": "Some of these results are doubtful; see the notes after them.", "values": {"magnetic_order": "antiferromagnetic", "kind_of_order_is_decided_in_this_method": false, "net_moment_μB_per_formula_unit": 0.0, "site_moments_μB": {"Bi": [0.13, -0.13], "Cu": [0.81, -0.81], "F1": [0.09, -0.09, 0.0], "F2": [0.11, -0.11]}, "with_spin_orbit": {"sizes_of_spin_moments_μB": {"Cu": 0.81}}, "without_it_on_the_same_k_points": {"sizes_of_spin_moments_μB": {"Cu": 0.81}}, "list_of_orders": [{"order": "the ground state's order (spins opposed in 2/3 of the Cu–Cu pairs at 3.61 Å, 1/3 at 6.25 Å and 1/3 at 7.13 Å)", "energy_meV_per_magnetic_atom": -19.2}, {"order": "spins opposed in 2/3 of the Cu–Cu pairs at 3.61 Å, 2/3 at 6.25 Å and 2/3 at 7.13 Å", "energy_meV_per_magnetic_atom": -18.5}, {"order": "spins opposed in 1/3 of the Cu–Cu pairs at 3.61 Å, 2/3 at 6.25 Å and 2/3 at 7.13 Å", "energy_meV_per_magnetic_atom": -8.3}, {"order": "parallel spins", "energy_meV_per_magnetic_atom": 0}]}, "structure": {"cell": {"a": 7.213, "c": 20.475}, "sites": [["Cs", "6c", 0, 0, 0.3982], ["Bi", "3a", 0, 0, 0], ["Cu", "9d", 0.5, 0, 0.5], ["F", "18h", 0.1295, 0.8705, 0.1757], ["F", "18h", 0.1451, 0.8549, 0.9438]], "relaxed_in": "r²SCAN+U (U = 3 eV on Cu)", "starting_structure": "a calculated one from the Alexandria database"}, "ground_state": {"method": "r²SCAN+U", "program": "dft", "energy_above_hull_meV_per_atom": 23}, "notes_on_the_results": {"notes": ["By their coarse meshes of k-points, the list's energies can be several meV off.", "The magnetic order is undecided, since the lowest states are too close to rank with confidence. One of them has a net moment of 2.0 μB per formula unit, and the values are for another. Spins are opposed in 2/3 of the Cu–Cu pairs at 3.61 Å. The spins form (110) layers 1.8 Å apart, two up and two down. The pairs that F bridges at over 140° are Cu–F–Cu at 3.61 Å (143°), 2/3 opposed.", "This is the lowest state found from 12 collinear starts. The list's distances and energies, per Cu, are from rougher runs with fewer k-points, on the structure relaxed from parallel spins. With the two compared states relaxed and with the full k-points, this state lies 21 meV per Cu below parallel spins. The gap depends on the order: in r²SCAN+U and on the same k-points, another state, with a net moment of 2.0 μB per formula unit, has a gap that is 0.13 eV narrower. The list leaves out further states, from +22 up.", "In its magnetic order, a distortion shifts atoms by up to 0.03 Å, which is averaged out in the structure that is given. Before that averaging, 1/3 of Cu has 6 F (2 at 1.90, 2 at 1.91 and 2 at 2.27 Å) and 2/3 has 6 F (4 at 1.90 to 1.91 and 2 at 2.27 to 2.30 Å).", "The electrons with a U may settle in several states, and this is the lowest that a search found in this cell.", "The ground state's band edges weren't searched for again with spin–orbit coupling, so its gap with that may be too wide."]}}